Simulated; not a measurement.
{"formula": "PdPt2B", "space_group": "Imma", "property": "orbital make-up of the electronic states", "method": {"name": "r²SCAN, with Löwdin's projections of the states", "program": "our DFT code", "known_error": "In our tests on 61 crystals, our DFT code and VASP agreed within 0.05 eV on a centre and 1 point on a share nine times in ten, but another choice of orbitals often changes a share by 10 to 60% of itself, and typically moves a centre by 0.1 eV, or by 0.3 for an early metal's d and 0.7 for a metal's p."}, "notes": ["Our DFT code projects the states on free atoms' orbitals, made orthogonal by Löwdin's method, and our own script averages over energy, so counts and shares are approximate.", "A shell's centre is the mean energy of the middle 80% of its filled states, over all its element's atoms, and its marks are the means around their 10% and 90% points. Its count includes its share of the bonds, so a formally empty shell has one too.", "Energies are from the Fermi level, and states are counted down to −12 eV, or −17 for B 2p. A shell may have gaps between its marks, so its centre is a mean and needn't be a level. Weight in a distant band can pull a mark far out, and the centre too.", "Densities of states are of both spins, and are converged to about 5%, except beside narrow peaks and in dips. Those at the Fermi level are averaged over about 0.1 eV, so beside a steep edge they take in its tail.", "The rest of the states lies in shells that aren't named, such as most elements' outer s, or in no orbital, as between the atoms. Most metals' empty p shells aren't projected on, so their neighbours' counts and shares take in part of that weight.", "These states are calculated without spin–orbit coupling, which would split Pt 5d."], "values": {"filled_shells": {"Pd 4d": {"electrons_per_atom": 9.2, "centre_eV": -2.95, "lower_mark_eV": -5.3, "upper_mark_eV": -1.1}, "Pt 5d": {"electrons_per_atom": 8.9, "centre_eV": -3.61, "lower_mark_eV": -6.3, "upper_mark_eV": -1.1}, "B 2p": {"electrons_per_atom": 2.3, "centre_eV": -5.16, "lower_mark_eV": -7.2, "upper_mark_eV": -1.5}}, "states_at_the_fermi_level_per_eV_per_atom": 0.56, "mean_states_per_eV_per_atom_in_ranges_from_the_fermi_level": {"−1.5 to 0 eV": 0.81, "−0.3 to 0 eV": 0.54, "0 to 0.3 eV": 0.44, "0 to 1.5 eV": 0.29}, "shares_at_the_fermi_level_percent": {"Pt 5d": 51, "Pd 4d": 19, "B 2p": 11, "the rest": 19}, "states_at_the_fermi_level_per_eV_per_atom_of_its_element": {"Pd 4d": 0.42, "Pt 5d": 0.57, "B 2p": 0.25}}, "structure": {"cell": {"a": 5.533, "b": 7.665, "c": 5.104}, "sites": [["Pd", "4e", 0, 0.25, 0.1913], ["Pt", "8g", 0.25, 0.5675, 0.25], ["B", "4e", 0, 0.25, 0.5912]], "relaxed_in": "r²SCAN", "starting_structure": "a calculated one, made by putting other elements into a structure from the Materials Project or the Crystallography Open Database and relaxing it with the learned potential PET-OMat"}, "ground_state": {"method": "r²SCAN", "program": "our DFT code", "energy_above_hull_meV_per_atom": 45, "magnetic_order": "none"}, "notes_on_the_results": {"notes": ["Within 1.5 eV of the Fermi level the density of states, per eV and atom and averaged over about 0.1 eV, is highest (1.25) at the lower end of that range. Within 1.5 eV of the Fermi level it is lowest (0.18) at +1.05 eV.", "The remaining notes are on the crystal's structure and ground state.", "Another structure of this formula, one from OQMD in space group Pnma, lies 40 meV per atom below the crystal."]}, "run_times": {"this_property": ["Our DFT code, r²SCAN single point with density of states (8 atoms, 10×10×10 k-mesh, 18×18×18 k-mesh for the density of states): 1.7 min on 16 vCPUs (Intel Xeon)."]}}